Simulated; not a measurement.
{"film": "amorphous Si₂N₂O", "guest": "Co", "charge": "+1", "method": "Plane-wave PAW DFT in our DFT code, at Γ, in fixed periodic cells with one added atom of the guest. Many starts were proposed by a learned potential, and r²SCAN found every structure here, with a cutoff of 330 eV, coarse grids and a held total spin. Energies are single points at those structures, with a free spin and the program's search for lower electronic states, in r²SCAN, r²SCAN+rVV10 and PBEsol at 570 eV, and in HSE06 and DD-PBE0 at 510 eV. (The cutoffs are smooth, and the program's warnings quote their upper ends, 10% higher.) Another method may prefer another site, spin or path than r²SCAN's. DD-PBE0 is PBE0 with 1/ε∞ of exact exchange, here 0.3. A full shell with a wide gap was tested for a magnetic state only in r²SCAN. There is no spin–orbit coupling, and no thermal or zero-point term. A cell's highest filled and lowest empty Kohn–Sham levels are given where they lie at the guest, shifted for its images, which can put them outside the gap.", "cells": "The film is modelled by 6 periodic cells, with no surface, which were chosen from 32 for a low energy, a wide gap and few dangling bonds. First the learned potential PET-MAD-S 1.6 quenched 1 from the melt at a median rate of about 60 K/ps, with springs to keep hot anions from pairing; learned NEP potentials quenched 5 from the melt at a median rate of about 4 K/ps and a chosen density, with springs against gas molecules, and the learned PET-MAD-S 1.6 annealed those. r²SCAN, in an earlier build of our DFT code, then aged each by keeping whichever of over 100 local disturbances lowered it, and r²SCAN+rVV10 relaxed it to zero stress. This record uses 3 of them.", "check_against_measurements": "This film and charge haven't been checked. In the method's main check, which it missed, singly charged ions' barriers in SiO₂ and As₂Se₃ were about a quarter too low. Six looser comparisons were from 56% too low to 31% too high, and four disputed or doubtful measurements were missed by factors of 2 to 9.", "known_errors": "Cells' barriers scatter by a median 21% of their mean. A missed chain leaves a barrier too high, and a missed site too low. Searched twice as hard from another seed, 11 barriers under 2.8 eV moved by a mean of 7% (37% at worst). Higher ones are usually too high: 11 moved by a mean of 12% (39% at worst), mostly downwards. The RPA, at r²SCAN's structures, differed from 113 full shells' barriers by a mean of 4%, and VASP's r²SCAN from 14 barriers by 1%. In cells four times as large, 9 barriers at charge +1 moved by a mean of 1.4%, and 3 other saddles weren't found again. Real films have rarer and deeper traps, and other defects, than a few small cells do.", "film_alone": {"atoms_in_a_cell": {"N": 44, "O": 22, "Si": 44}, "density_g_per_cm3": 2.84, "r²SCAN_permittivity_at_Γ_as_a_median_of_three_cells": {"static": 6.3, "optical": 3.3}, "gap_at_Γ_eV": {"r²SCAN": 3.74, "r²SCAN+rVV10": 3.68, "PBEsol": 3.19, "HSE06": 4.68, "DD-PBE0": 5.89}, "flaws_summed_over_these_cells": {"O with 3 bonds": 1, "Si with 5 bonds": 1, "N with 4 bonds": 1, "N with 2 bonds": 1}}, "definitions": "A cell's barrier is the highest top on the lowest chain of hops found that takes the guest from its lowest site to a site at least 10 Å away, and counts from the lowest site. The search, in r²SCAN, pulled the guest from the low sites in many directions, ran elastic bands between some of them, converged the saddles that mattered, and relaxed to both sides of each. The other methods were run only at the first site and r²SCAN's one or two highest tops, so they can miss their own highest. It's that atom's own barrier, with no field and no other defect. The charge is the whole cell's, and the barrier has no correction for its images. The film's strain energy is that of its atoms as they stand, with the guest taken away, over the untouched film. Its lasting change compares the last site with the first, each emptied and relaxed. Two of the film's atoms count as bonded up to 0.33 Å over their covalent radii's sum, unless both are Si, Ge, B or P and they share two or more N, O or C neighbours. A bond is listed as broken or made only if their distance also changes by over 0.5 Å, and a metal's contacts with metals, Si or Ge aren't listed.", "this_charge's_mean_energy_over_the_stablest_at_mid-gap_eV": {"r²SCAN": 0.38, "HSE06": 0.03}, "mean_barrier_eV": {"r²SCAN": 1.61, "r²SCAN+rVV10": 1.61, "PBEsol": 1.66, "HSE06": 1.61, "DD-PBE0": 1.59}, "methods_spread_percent_of_r²SCAN's": 4, "methods_agree_on_the_cells'_order": true, "rates": {"about": "log₁₀ of the rate a second of such a move, from each method's mean barrier, with an assumed prefactor of 10¹³ a second, no field, and the film and the charge unchanged. An error of 0.2 eV is 1.5 powers of ten at 400 °C.", "100 °C": {"r²SCAN": -8.7, "r²SCAN+rVV10": -8.7, "PBEsol": -9.4, "HSE06": -8.7, "DD-PBE0": -8.5, "r²SCAN's_slowest_and_fastest_cells": [-11.3, -5.6]}, "400 °C": {"r²SCAN": 0.9, "r²SCAN+rVV10": 0.9, "PBEsol": 0.6, "HSE06": 0.9, "DD-PBE0": 1.1, "r²SCAN's_slowest_and_fastest_cells": [-0.5, 2.7]}}, "by_cell": {"cell 1": {"search": "176 pulls and 33 bands met 49 sites and 13 converged saddles, in 6,340 force calls, of which the last 3,954 gained little or nothing.", "barrier_eV": {"r²SCAN": 1.65, "r²SCAN+rVV10": 1.68, "PBEsol": 1.7, "HSE06": 1.53, "DD-PBE0": 1.47}, "r²SCAN": {"lowest_site": {"film's_bonds_changed": "none", "neighbours_Å": "N 2.07, N 2.09, N 2.36, Si 2.40", "guest's_Bader_charge_e": 0.72, "cell's_moment_μB": 2.0, "guest's_Hirshfeld_moment_μB": 1.93, "highest_filled_level": {"over_the_film's_valence_edge_eV": -0.17, "share_on_the_guest": 0.85}, "lowest_empty_level": {"over_the_film's_valence_edge_eV": 2.44, "share_on_the_guest": 0.82}, "film's_strain_energy_eV": 0.69, "atoms_within_3.6_Å_of_the_guest_xyz": "N -1.76 -0.67 -0.88; N 1.29 1.61 -0.36; N 1.65 -0.04 1.68; Si 0.57 1.18 -2.01; O -0.77 0.44 2.58; Si 2.63 0.91 0.53; N 0.53 -1.87 -2.07; Si -0.96 -1.12 -2.48; O -0.88 -2.69 0.65; Si 0.73 0.98 2.74; Si -2.87 0.73 -0.48; Si -2.20 -2.26 -0.20; N -2.41 1.91 0.79; N -0.60 0.40 -3.09; O 1.94 0.48 -2.63; Si 0.74 3.32 -0.62; N 0.02 2.81 -2.10"}, "highest_top": {"distance_from_the_lowest_site_Å": 3.1, "film's_bonds_changed_since_then": "none", "neighbours_Å": "O 1.94, N 2.07, O 2.09, O 2.18, Si 2.25", "guest's_Bader_charge_e": 0.76, "cell's_moment_μB": 2.0, "guest's_Hirshfeld_moment_μB": 1.86, "highest_filled_level": {"over_the_film's_valence_edge_eV": 0.88, "share_on_the_guest": 0.86}, "lowest_empty_level": {"over_the_film's_valence_edge_eV": 3.02, "share_on_the_guest": 0.63}, "film's_strain_energy_eV": 0.7, "atoms_within_3.6_Å_of_the_guest_xyz": "O 0.32 -1.37 -1.33; N -0.46 0.11 2.01; O -2.07 -0.04 -0.24; O 2.05 0.44 0.60; Si 0.94 1.23 1.64; Si -2.14 -0.05 1.44; Si 0.52 -0.49 -2.68; N 0.58 2.73 0.82; Si 1.19 -2.72 -0.97; N -0.64 0.73 -3.12; N 1.78 0.66 -2.66; N 1.01 -3.19 0.64; Si -0.79 -1.50 2.95; N -2.27 -1.62 2.13; Si -3.38 0.42 -1.17"}, "hops": [{"top_eV": 1.65, "neighbours_at_the_top_Å": "O 1.94, N 2.07, O 2.09, O 2.18, Si 2.25", "next_site_eV": 0.76, "neighbours_there_Å": "N 1.87, N 2.07, O 2.18, Si 2.30, O 2.32", "guest_moves_Å": 4.5, "film's_largest_move_Å": 0.4, "lesser_sites_passed": 1}, {"top_eV": 1.18, "neighbours_at_the_top_Å": "N 2.02, O 2.06, N 2.09, Si 2.28, N 2.37, O 2.47", "next_site_eV": 0.68, "neighbours_there_Å": "N 2.02, N 2.17, O 2.20, O 2.43, Si 2.51", "guest_moves_Å": 2.4, "film's_largest_move_Å": 0.3, "lesser_sites_passed": 1}, {"top_eV": 1.24, "neighbours_at_the_top_Å": "O 2.02, O 2.23, O 2.37", "next_site_eV": 0.45, "neighbours_there_Å": "O 1.93, O 1.95, N 2.14", "guest_moves_Å": 3.1, "film's_largest_move_Å": 0.2}, {"top_eV": 1.24, "neighbours_at_the_top_Å": "O 1.86, O 1.91", "next_site_eV": 0.39, "neighbours_there_Å": "N 2.20, O 2.25, N 2.27, O 2.40, N 2.45", "guest_moves_Å": 6.6, "film's_largest_move_Å": 0.2, "lesser_sites_passed": 3}, {"top_eV": 1.29, "top_is": "the highest point of a pull or a band, as no saddle converged", "neighbours_at_the_top_Å": "O 2.09, N 2.14, N 2.50", "next_site_eV": 0.5, "neighbours_there_Å": "N 1.90, N 2.01, O 2.20, Si 2.27", "guest_moves_Å": 5.5, "film's_largest_move_Å": 0.4, "lesser_sites_passed": 2}, {"top_eV": 1.47, "neighbours_at_the_top_Å": "N 2.08, O 2.20", "next_site_eV": 0.38, "neighbours_there_Å": "N 2.06, O 2.12, O 2.29, N 2.29", "guest_moves_Å": 2.9, "film's_largest_move_Å": 0.3}], "film's_bonds_changed_at_the_end": "none", "lasting_change_in_the_film_eV": 0.0}}, "cell 2": {"search": "216 pulls and 14 bands met 64 sites and 14 converged saddles, in 6,180 force calls, of which the last 3,690 gained little or nothing.", "barrier_eV": {"r²SCAN": 1.38, "r²SCAN+rVV10": 1.36, "PBEsol": 1.34, "HSE06": 1.41, "DD-PBE0": 1.45}, "r²SCAN": {"lowest_site": {"film's_bonds_changed": "none", "neighbours_Å": "O 2.00, N 2.02, N 2.20, O 2.33", "guest's_Bader_charge_e": 0.8, "cell's_moment_μB": 2.0, "guest's_Hirshfeld_moment_μB": 1.9, "highest_filled_level": {"over_the_film's_valence_edge_eV": 1.54, "share_on_the_guest": 0.86}, "film's_strain_energy_eV": 0.44, "atoms_within_3.6_Å_of_the_guest_xyz": "O 0.45 -1.77 -0.81; N -1.50 0.98 0.93; N 2.12 0.06 -0.58; O -0.58 1.52 -1.67; Si -1.68 2.04 -0.54; O 1.77 0.73 1.98; Si 2.31 -1.80 -0.73; Si 2.80 0.95 0.76; Si -3.05 0.21 0.46; Si -1.31 1.58 2.58; Si 2.53 0.68 -2.08; N -3.17 1.25 -0.88; Si 0.39 -2.93 -1.97; Si -0.12 1.43 -3.27; N -3.31 -1.41 0.06"}, "highest_top": {"distance_from_the_lowest_site_Å": 4.5, "film's_bonds_changed_since_then": "none", "neighbours_Å": "O 2.15, N 2.29, O 2.51, Si 2.71", "guest's_Bader_charge_e": 0.76, "cell's_moment_μB": 2.0, "guest's_Hirshfeld_moment_μB": 1.94, "highest_filled_level": {"over_the_film's_valence_edge_eV": 0.35, "share_on_the_guest": 0.89}, "film's_strain_energy_eV": 0.63, "atoms_within_3.6_Å_of_the_guest_xyz": "O 2.11 -0.29 -0.30; N -1.72 0.03 1.52; O -2.25 0.70 -0.87; N 0.35 -1.57 -2.00; Si -0.80 -2.41 -0.95; Si -2.78 -0.39 0.27; O -2.22 -1.75 -0.38; Si 2.39 1.11 -1.24; N -1.29 2.55 0.79; Si -1.77 2.28 -0.85; N 1.29 1.19 -2.61; N 0.10 -3.20 0.43; N 0.20 -1.28 3.04; Si 0.79 -2.55 1.97; O 2.44 2.25 -0.10; O -0.61 2.70 -1.87; Si -2.01 1.69 2.15; Si -1.34 -0.55 3.08; Si 3.02 -1.56 0.24; Si 0.96 -0.36 -3.38"}, "hops": [{"top_eV": 1.38, "neighbours_at_the_top_Å": "O 2.15, N 2.29, O 2.51, Si 2.71", "next_site_eV": 0.31, "neighbours_there_Å": "N 1.92, O 2.21, N 2.28, Si 2.29", "guest_moves_Å": 6.4, "film's_largest_move_Å": 0.5, "lesser_sites_passed": 5}, {"top_eV": 1.33, "neighbours_at_the_top_Å": "N 2.24, Si 2.29, O 2.30, N 2.32", "next_site_eV": 0.82, "neighbours_there_Å": "N 2.17, O 2.20, N 2.31, N 2.41, Si 2.47, O 2.50", "guest_moves_Å": 5.1, "film's_largest_move_Å": 0.5, "lesser_sites_passed": 5}, {"top_eV": 1.21, "top_is": "the highest point of a pull or a band, as no saddle converged", "neighbours_at_the_top_Å": "O 2.09, N 2.14, O 2.36", "next_site_eV": 1.15, "neighbours_there_Å": "O 2.12, N 2.22, O 2.33, N 2.47, Si 2.61", "guest_moves_Å": 1.1, "film's_largest_move_Å": 0.1}], "film's_bonds_changed_at_the_end": "none", "lasting_change_in_the_film_eV": 0.0}}, "cell 3": {"search": "297 pulls and 15 bands met 60 sites and 22 converged saddles, in 7,441 force calls, of which the last 3,878 gained little or nothing.", "barrier_eV": {"r²SCAN": 1.8, "r²SCAN+rVV10": 1.79, "PBEsol": 1.95, "HSE06": 1.88, "DD-PBE0": 1.85}, "r²SCAN": {"lowest_site": {"film's_bonds_changed": "none", "neighbours_Å": "N 1.91, N 2.05, N 2.31, Si 2.38", "guest's_Bader_charge_e": 0.65, "cell's_moment_μB": 2.0, "guest's_Hirshfeld_moment_μB": 1.85, "highest_filled_level": {"over_the_film's_valence_edge_eV": -0.03, "share_on_the_guest": 0.88}, "lowest_empty_level": {"over_the_film's_valence_edge_eV": 2.29, "share_on_the_guest": 0.7}, "film's_strain_energy_eV": 0.53, "atoms_within_3.6_Å_of_the_guest_xyz": "N -1.82 -0.56 -0.14; N 0.25 0.87 1.84; N 1.16 1.91 -0.59; Si -0.51 1.90 -1.35; Si 1.09 2.19 1.15; Si -2.05 -0.71 -1.79; O -1.52 2.37 -0.14; N -1.28 0.74 -2.40; Si 0.86 -0.33 2.93; O -0.75 -2.38 1.86; Si -3.02 -0.23 0.99; N 0.77 -3.14 -0.35; Si 0.70 -2.88 1.37; Si -1.21 1.15 2.92; N 1.67 -1.77 2.32; Si 0.12 -2.98 -1.90; N -1.43 -2.28 -2.31; N -2.68 1.13 2.05"}, "highest_top": {"distance_from_the_lowest_site_Å": 5.1, "film's_bonds_changed_since_then": "none", "neighbours_Å": "O 2.04, O 2.08, O 2.12, Si 2.24, N 2.44", "guest's_Bader_charge_e": 0.74, "cell's_moment_μB": 2.0, "guest's_Hirshfeld_moment_μB": 1.9, "highest_filled_level": {"over_the_film's_valence_edge_eV": -0.78, "share_on_the_guest": 0.73}, "lowest_empty_level": {"over_the_film's_valence_edge_eV": 1.74, "share_on_the_guest": 0.79}, "film's_strain_energy_eV": 0.92, "atoms_within_3.6_Å_of_the_guest_xyz": "O 1.55 -1.23 0.52; O -1.62 0.79 -1.04; O 1.09 1.12 1.43; Si -1.43 1.69 0.34; N -2.04 -0.14 1.34; Si 2.12 -0.16 1.69; N -0.27 2.77 -0.35; Si 0.72 -2.67 0.58; Si 1.34 2.48 0.36; O -0.35 -2.29 1.72; Si -2.05 -0.46 -1.99; N -0.61 -0.93 -2.80; Si -1.89 -1.77 1.79; N 2.44 1.93 -0.69; O -2.57 -1.63 -1.07; N 0.07 -3.13 -1.00; Si 0.26 -2.45 -2.60"}, "hops": [{"top_eV": 0.71, "neighbours_at_the_top_Å": "N 1.83, N 2.00, O 2.08, Si 2.35, Si 2.38, N 2.54", "next_site_eV": 0.29, "neighbours_there_Å": "O 2.00, N 2.05, N 2.15", "guest_moves_Å": 3.7, "film's_largest_move_Å": 0.3, "lesser_sites_passed": 2}, {"top_eV": 1.8, "neighbours_at_the_top_Å": "O 2.04, O 2.08, O 2.12, Si 2.24, N 2.44", "next_site_eV": 0.48, "neighbours_there_Å": "N 1.86, O 1.93, O 2.10, Si 2.22", "guest_moves_Å": 4.0, "film's_largest_move_Å": 0.4, "lesser_sites_passed": 1}, {"top_eV": 1.41, "neighbours_at_the_top_Å": "O 1.96, O 2.03, N 2.11, Si 2.15, O 2.25, N 2.30", "next_site_eV": 1.2, "neighbours_there_Å": "O 1.98, O 2.07, O 2.14, N 2.19, Si 2.30", "guest_moves_Å": 1.8, "film's_largest_move_Å": 0.3, "lesser_sites_passed": 1}, {"top_eV": 1.7, "neighbours_at_the_top_Å": "O 2.03, N 2.07, N 2.09, N 2.47, N 2.54", "next_site_eV": 0.78, "neighbours_there_Å": "N 2.13, N 2.18, Si 2.30, N 2.39", "guest_moves_Å": 4.3, "film's_largest_move_Å": 0.2, "lesser_sites_passed": 3}, {"top_eV": 1.69, "neighbours_at_the_top_Å": "N 2.15, N 2.41", "next_site_eV": 0.0, "neighbours_there_Å": "N 1.91, N 2.05, N 2.31, Si 2.38", "guest_moves_Å": 3.9, "film's_largest_move_Å": 0.1, "lesser_sites_passed": 1}], "film's_bonds_changed_at_the_end": "none", "lasting_change_in_the_film_eV": 0.0}}}, "doubts": ["Some of these results are doubtful; see the notes after them."], "notes_on_the_results": {"doubts": ["At the lowest site in cell 3, the guest binds to or undoes a flaw of the cell's own (N with 2 bonds), which may hold some of the charge, and may be rarer in a real film."]}, "run_times": ["further relaxations at one charge, in r²SCAN at the searches' cutoff, in our DFT code, 3 runs (111 atoms): 1,686 to 2,665 s each on 16 vCPUs (Intel Xeon, Intel Xeon 6975P-C).", "a stretch of the search for hops, in r²SCAN at the searches' cutoff, in our DFT code, 9 runs (111 atoms): 7,372 to 9,643 s each on 16 vCPUs (AMD EPYC, AMD EPYC 9755, Intel Xeon).", "a stretch of the search for hops, in r²SCAN at the searches' cutoff, in our DFT code, 3 runs (111 atoms): 191 to 893 s each on one H100.", "bands that could complete a lower chain, in r²SCAN at the searches' cutoff, in our DFT code, 3 runs (111 atoms): 22 to 108 s each on one H100.", "single points in r²SCAN, with the search for lower states, in our DFT code, 8 runs (110 to 111 atoms): 94 to 1,570 s each on 8 vCPUs (AMD EPYC, Intel Xeon).", "single points in r²SCAN, then r²SCAN+rVV10, then PBEsol, with the search for lower states, in our DFT code, 9 runs (111 atoms): 150 to 762 s each on 8 vCPUs (AMD EPYC, Intel Xeon).", "single points in HSE06, then DD-PBE0, with the search for lower states, in our DFT code, 9 runs (111 atoms): 32 to 55 s each on one H100.", "relaxations of the film with the guest taken out, in r²SCAN at the searches' cutoff, in our DFT code, 3 runs (110 atoms): 172 to 535 s each on 4 vCPUs (Intel Xeon)."]}